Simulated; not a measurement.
{"formula": "Li2B4O7", "space_group": "I4_1cd", "property": "the electronic and static permittivities, Born charges and optical vibrations at Γ", "method": {"name": "the dielectric response, starting from the crystal as relaxed in RPBE", "program": "our DFT code", "run_in": "RPBE", "as_run": ["Our DFT code calculated the response to a field and the vibrations at Γ by perturbation theory in RPBE, for the relaxed crystal."], "by_quantity": ["birefringence: RPBE, of the electrons alone, at long wavelengths; in size", "refractive index: RPBE, of the electrons alone, at long wavelengths"], "in_general": "Perturbation theory gives the electronic permittivity and, except in most magnets, the Born charges. Where it can't take the ground state's functional, another stands in. Harmonic vibrations give the ions' part. Against measurements, r²SCAN's electronic permittivity was typically 5% off (HSE06's 2%), at worst 31% high or 66% low, and the top frequency 3%. Across 120 crystals, r²SCAN's static permittivity was typically 4% off below 20, and 21% above. Our DFT code gives the electrons' response and force constants. A repeat uses VASP. Our own scripts take slopes where runs give only forces or Berry phases, impose symmetry and sum rules, find the modes, and apply Gonze and Lee's formulas."}, "notes": ["Our DFT code calculated the response to a field and the vibrations at Γ by perturbation theory in RPBE, for the relaxed crystal."], "structure": {"cell": {"a": 9.665, "c": 11.268}, "sites": [["Li", "16b", 0.177, 0.1895, 0], ["B", "16b", 0.0418, 0.1144, 0.7581], ["B", "16b", 0.0718, 0.3304, 0.6239], ["O", "8a", 0, 0, 0.185], ["O", "16b", 0.069, 0.3486, 0.1022], ["O", "16b", 0.0815, 0.1707, 0.3257], ["O", "16b", 0.1178, 0.2242, 0.6945]], "relaxed_in": "RPBE", "starting_structure": "a measured one from the Crystallography Open Database"}, "values": {"electronic_permittivity": 2.45, "static_permittivity": 5.6, "refractive_index": 1.566, "birefringence": 0.055, "lowest_optical_vibration_at_Γ_in_cm⁻¹": 89, "highest_vibration_at_Γ_without_the_longitudinal_shift_in_cm⁻¹": 1428, "highest_vibration_at_Γ_with_the_longitudinal_shift_in_cm⁻¹": 1428}, "notes_on_the_results": {"notes": ["Electronic permittivity ε∞, with the ions held: 2.51 in the plane of a and b and 2.34 along c, with a mean of 2.45. Well below the gap and above the vibrations, the mean gives a refractive index of 1.566, and the birefringence is 0.055, with the lower index for a field along c.", "Born charges in e, as means over directions, with their range over an element's sites: Li +1.11, B +1.97 to +2.35, O −1.61 to −1.51.", "Static permittivity, with the ions free and the cell held: 5.66 in the plane of a and b and 5.60 along c, with a mean of 5.64. Of the 3.19 that the ions add to the mean, 0.51 comes from the vibration at 389 cm⁻¹ (kinetic energy 69% Li and 27% O) and 0.41 from that at 240 cm⁻¹ (55% Li and 37% O). The lowest vibration that adds 0.1 or more is at 139 cm⁻¹ (75% O and 17% B), and adds 0.11. The polar vibrations' mean frequency, weighted by what each adds and taken over inverse squares, is 316 cm⁻¹. That leaves out those under 139 cm⁻¹, which together add only 0.07.", "Optical vibrations at Γ, without the longitudinal shift, run from 89 to 1428 cm⁻¹, and number 153. The lowest one's kinetic energy is 69% O and 29% B, and the highest one's 67% B and 32% O. With the field that a long polar wave brings, the polar vibrations reach 1410 cm⁻¹ at most, so the highest frequency is still the 1428 of one that isn't polar."]}, "run_times": {"this_calculation": ["Our DFT code, RPBE DFPT Γ-point phonons, permittivity and Born charges with their ground state (52 atoms, 16 k-points): 10 min on 16 vCPUs (AMD EPYC)."]}}